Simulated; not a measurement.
{"formula": "Ti2FeRh5B2", "space_group": "P4/mbm", "property": "surface energy and work function", "of": {"face": "(2 1 0)", "terminations": ["Ti, with Ti at 0.60 Å and FeRh3 at 0.72 Å beneath it as cut", "Rh2B2, with Rh at 0.25 Å beneath it as cut"]}, "method": {"name": "r²SCAN on a slab", "program": "dft"}, "notes": ["The cut breaks 22.8 Ti–Rh (2.72 to 2.89 Å), 13.0 Rh–Rh (2.68 to 2.93 Å), 9.8 Fe–Rh (2.56 Å), 9.8 Ti–B (2.56 to 2.79 Å) and 6.5 Rh–B (2.15 to 2.21 Å) bonds per nm², for the two new faces together.", "The slab's two sides differ, so its energy and stress are their means, and any pair of numbers is in the order of the terminations.", "The slab is bare and stoichiometric. A learned potential (PET-OMat) chose its cut and starting positions, from which r²SCAN relaxed it, with its middle held.", "The remaining notes are on the crystal's structure and ground state.", "r²SCAN puts the magnetic metals Cr, Fe and Co too low in energy beside many of their compounds, so one that has been made can seem unstable, most of all where that element is among its competing phases.", "r²SCAN can give a metal moments that are too large, or that the real one lacks, and can choose the wrong order."], "caution": "Some of these results are doubtful; see the notes after them.", "structure": {"cell": {"a": 9.123, "c": 3.013}, "sites": [["Ti", "4g", 0.176, 0.676, 0], ["Fe", "2a", 0, 0, 0], ["Rh", "2c", 0, 0.5, 0.5], ["Rh", "8j", 0.0718, 0.2153, 0.5], ["B", "4g", 0.3747, 0.8747, 0]], "relaxed_in": "r²SCAN", "starting_structure": "a calculated one from the Materials Project", "slab": {"atoms": 60, "thickness_A": 12.2, "surface_cell": {"a": 3.01, "b": 20.4, "gamma": 90.0}}}, "values": {"mean_surface_energy_J_per_m2": null, "work_function_eV": null}, "ground_state": {"method": "r²SCAN", "program": "dft", "energy_above_hull_meV_per_atom": 63, "magnetic_order": "ferromagnetic"}, "notes_on_the_results": {"notes": ["The slab, or the cell that it's set against, may not have kept the crystal's state of spins and orbitals. So its figures are unreliable, and none is given as a value."], "on_the_method": {"known_error": "None applies, since it gives no value."}}, "run_times": {"this_property": ["The learned potential PET-OMat, first guess at the structure, which DFT may not use (20 atoms): 8 s on 4 vCPUs (AMD EPYC).", "The learned potential PET-OMat, screening and relaxations of candidate slabs, 5 runs: from 40 s (at most 96 atoms, 1 face) to 2.1 min (at most 96 atoms, 7 faces) on 16 vCPUs (AMD EPYC), summing to 6.5 min.", "r²SCAN relaxation in a fixed cell, 6 runs (spin-polarised, cell with vacuum): from 2.9 min (40 atoms, 48 k-points, 6 steps) to 29 min (60 atoms, 24 k-points, 5 steps) on 16 vCPUs, summing to 73 min.", "r²SCAN single point, 9 runs (spin-polarised): from 2.7 min (40 atoms, 108 k-points, cell with vacuum) to 12 min (60 atoms, 54 k-points, cell with vacuum) on 16 vCPUs, summing to 52 min.", "Together these used 35 vCPU-hours.", "These runs were for 6 cuts of its faces together."]}}